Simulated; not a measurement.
{"formula": "Te2Se", "space_group": "P6_3mc", "property": "point defect", "of": {"defect": "As on Se's site"}, "method": {"name": "HSE06 supercell at one k-point, with the atoms held where r²SCAN+rVV10 left them after a search in PBEsol, and corrected for its size", "program": "VASP 6.6.1, with our DFT code for the band gap and the permittivities, our DFT code for the step to the valence-band top, and pydefect 0.10.1 for the correction", "known_error": "Only two deep acceptors' levels were checked, which were 0.06 and 0.13 eV deeper than measured. Any check of this hybrid's levels against measurement, here or in the notes, used r²SCAN's step from the supercell's highest filled level to the valence-band top. None was repeated with the hybrid's own step, which is used here. That step is calculated in our DFT code, and is taken to be the same in VASP."}, "notes": ["Charges from +1 to −1 were calculated, in a supercell of 48 atoms whose images lie 10.8 Å apart. There, at one mean-value k-point, away from Γ, VASP relaxed eleven defect structures with PBEsol, and then, with r²SCAN+rVV10, the best at each charge that the defect held. A relaxation stops, often at its first step in the second functional, once it is predicted to gain under 4 meV more in the first or 8 meV in the second, and that gain is counted. One that runs out of steps may have up to 50 meV left. The size correction (after Kumagai and Oba) uses a static permittivity of 18 to 194 by axis.", "Only the nearest neighbours are listed, so longer bonds may be left out.", "The remaining notes are on the crystal's structure and ground state.", "Without spin–orbit coupling, a narrow gap in r²SCAN+rVV10 of a compound of Sb, Te, Hg or Tl can be too wide as well as too narrow.", "With spin–orbit coupling a gap in r²SCAN+rVV10 is usually too narrow, so it needn't be nearer the real one than the gap without."], "structure": {"cell": {"a": 4.07, "c": 12.738}, "sites": [["Te", "2a", 0, 0, 0], ["Te", "2b", "1/3", "2/3", 0.1472], ["Se", "2b", "1/3", "2/3", 0.7738]], "relaxed_in": "r²SCAN+rVV10", "starting_structure": "a calculated one from the Open Quantum Materials Database"}, "values": {"host_band_gap_eV": 0.8, "stable_charges": [1, -1], "transition_levels": [{"charges": "+1/-1", "above_valence_band_eV": null, "below_conduction_band_eV": null}]}, "ground_state": {"method": "r²SCAN+rVV10", "program": "our DFT code", "energy_above_hull_meV_per_atom": 56, "magnetic_order": "none"}, "notes_on_the_results": {"notes": ["VASP then ran HSE06 on three of the defect's structures and on the perfect cell, with the atoms held. Those are the states that were stable in r²SCAN or might become so, and the hybrid hasn't tested any other charge. The valence-band top is the perfect cell's highest level, moved by HSE06's own step from its k-point to the true top, and the gap of 0.8 eV is HSE06's by our DFT code. These values leave out spin–orbit coupling, which narrows the ground state's gap by 0.31 eV. The step from the perfect cell's highest filled level to the valence-band top is 0.16 eV, by two HSE06 runs in our DFT code on r²SCAN+rVV10's structures: the perfect supercell at its one k-point, and the crystal's own cell on a k-mesh. Having only one k-point shifts that level, usually downwards through the exact exchange, and counting the step from it cancels that error.", "As the Fermi level rises through the gap, the defect's charge goes from +1 to −1.", "At a charge of −1, it has 3 Te at 2.77 Å, where Se had 3 Te at 2.85 Å. At a charge of +1, it has 1 Se at 2.38 Å and 2 Te at 2.68 to 2.90 Å, where Se had 3 Te at 2.85 Å (of which 1 Te is now 3.70 Å away), and lies 0.8 Å off the site, and one Se atom has moved 0.9 Å towards the defect's site.", "With two or more holes, this defect may have a lower structure than the search found, since the atoms around it can then bond or move in more ways than were tried. So the values that this is likeliest to change aren't given, and the others are for the structures that were found.", "The remaining notes are on the crystal's structure and ground state.", "The crystal's relaxation began in space group Cmc2_1 with 6 atoms in the primitive cell, and ended within 0.03 Å of the higher symmetry of space group P6_3mc.", "The crystal lies 56 meV per atom above another structure of this formula, one from our own calculations in space group C2, whose strongest bonds, judged by their lengths, form chains."]}, "run_times": {"this_property": ["Our DFT code, r²SCAN single point, 2 runs (6 atoms): 11 s (48 k-points) and 18 s (243 k-points) on 4 vCPUs (AMD EPYC).", "Our DFT code, r²SCAN single point with band energies, 4 runs (6 atoms, 128 k-points): from 14 s (bands at 10 k-points) to 35 s (bands at 147 k-points) on 4 vCPUs (AMD EPYC), summing to 93 s.", "Our DFT code, HSE06 single point with band energies (6 atoms, 96 k-points, bands at 9 k-points): 2.6 min on 16 vCPUs (AMD EPYC).", "Our DFT code, r²SCAN single point with band energies (6 atoms, 96 k-points, bands at 4 k-points): 12 s on 4 vCPUs (AMD EPYC).", "Our DFT code, r²SCAN DFPT Γ-point phonons, permittivity and Born charges with their ground state (6 atoms, 243 k-points, 784-point k-mesh for the density and further k-points of its own for the field's response): 1.7 min on 16 vCPUs (AMD EPYC).", "pydefect, finite-size charge corrections, 13 runs: 2 to 3 s each on 4 vCPUs (AMD EPYC), summing to 37 s.", "Our DFT code, HSE06 single point of the perfect supercell for the step to the valence-band top (48 atoms, 1 k-point): 43 s on 16 vCPUs (Intel Xeon).", "Our DFT code, HSE06 single point with band edges for the step to the valence-band top (6 atoms, 98 k-points): 47 s on 16 vCPUs (Intel Xeon).", "Its runs, timed or not, include those on the perfect crystal, and the semilocal search for the defect's structures."]}}